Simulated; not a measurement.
{"fragment": "Co(acac)2", "formula": "CoC10H14O4", "covered_by": "I*, 7 in the cell, or 4.7 a nm²", "abbreviations": {"acac": "acetylacetonate, C5H7O2"}, "face": "CoSi₂(111)", "about": "Part of a network of reactions for the thermal atomic layer deposition of CoSi2 on itself. The slab was cut from the crystal at rev-vdW-DF2's lattice (a = 5.349 Å), and is 10.7 Å thick, with its lowest 50% of atoms held and Si outermost. In rev-vdW-DF2 it had the lowest surface energy of 18 endings of 9 low-index faces that aren't polar, each in its smallest cell, at chemical potentials midway between those of the film's equilibria with its two neighbouring solids. In rev-vdW-DF2's tests of this slab with Cl, CO and an adatom, a finer k-mesh than the energies' moved an energy of adsorption by up to 0.02 eV (1.6%), a wider cell (where the site was the same) by 0.01 eV (1.2%), and more held layers by 0.09 eV (7.5%), where the percentages are of those energies' mean size.", "method": "Plane-wave PAW DFT in our DFT code. rev-vdW-DF2 made the structures and vibrations, from starts that learned potentials proposed, and r²SCAN+rVV10, optB88-vdW and RPBE are single points on those structures. optB88-vdW is close kin to rev-vdW-DF2, so their agreement shows little. RPBE has no dispersion, so it binds large fragments too weakly, to the slab and to each other. A star marks what is adsorbed. Energies are electronic, with no zero-point energy unless they say so. PET-MAD ran with D3 dispersion. The slab is Co48Si96, with its lowest 72 atoms held, in a cell of 1.49 nm² by 30 Å, with a dipole correction. Its k-mesh is 2×2 shifted for structures and 3×3 shifted for energies, which are extrapolated from a Gaussian smearing of 0.2 eV. Each energy had a search for lower electronic states. rev-vdW-DF2's also tested for a magnet, and the other methods have spin only where it found one. In a bond or a structure the slab's atoms are marked (s) and the layer's (l), and z is from the slab's highest atom under the layer alone. Atoms count as bonded within 1.22 times the sum of their covalent radii plus 0.1 Å, and hollows of different stacking aren't told apart. Wavenumbers are with the slab held still, so by the reduced mass the stretch of a bond to one of its atoms is too low, by up to about half where that atom is much the lighter. The layer is held still too, so the stretch of a heavy atom's bond to one of its light atoms can be several times too low. The layer's copies are spectators, and whatever the equation names is added to them. Every structure has that same count, which stay whole on the slab but are arranged anew, and its energy is taken against the layer alone, as its own search arranged it, which needn't be the lowest way. What is added can squeeze the spectators into the rest of a small cell, which can cost more than on a wide face at this coverage. Only a metal atom that is added, bare or in a complex, may bond to spectators, and not if one of its ligands is their like. Any other bond to one counts as another species, and so as another step. Whether such a layer would form, or last at a process's temperature, isn't tested here.", "the_layer_alone_in_rev-vdW-DF2": {"copies_by_their_bonds": {"I to 1 Co and 1 Si": 7}}, "known_errors": ["Against 9 binding energies of H, O and small molecules on Ru, Rh and Ir, derived from measurements, the mean absolute error was 0.33 eV (29% of the mean size) in rev-vdW-DF2, 0.49 (43%) in r²SCAN+rVV10, 0.33 (29%) in optB88-vdW and 0.29 (25%) in RPBE. In rev-vdW-DF2, all of them were too strong. RPBE's error is mostly that of NH₃ and two alkanes, which it binds too weakly or not at all. In rev-vdW-DF2, 7 differences between them of over 0.2 eV (0.61 on average) were 25% off, and 100% had the right sign. So rev-vdW-DF2 missed our pass mark (0.2 eV and 25%, with differences under 50% off and 85% right in sign). Trends between faces are barely tested. No measured case had a halogen, a precursor or a large ligand, or was on Mo or a compound.", "In all 26 whole reactions that were checked against tabulated enthalpies (of metal halides, carbonyls and RuO₄), all four methods put the way from the gaseous precursor to the film too far uphill, by a mean 1.6 to 1.9 eV a molecule (47% to 57% of the mean size). Their spread doesn't show this error, and how it's shared among the steps is unknown.", "That check is of clean faces. Among spectators only two values were checked, water's binding among O on Ru and CO's barrier to burning among O on Rh (with 0.44 of a layer, against the measured 0.5), and the mean absolute error was 0.18 eV (20% of the mean size) in rev-vdW-DF2, 0.33 (37%) in r²SCAN+rVV10, 0.18 (21%) in optB88-vdW and 0.27 (30%) in RPBE. These are too few for a pass.", "A lower arrangement may exist. A fragment that is no step's reactant has seldom had such a start.", "Of 161 random states and tops on covered faces, a search twice as long from another seed found one lower by over 0.1 eV for 29 (18%), by 1.12 eV at most, and only a higher one for 25. It found one for 1 of the 2 that had none.", "In 14 random cases with no spin in the narrower cells, VASP's r²SCAN+rVV10 gave the saddles' heights over their two ends within 0.008 eV of this program's on average (1.0% of their mean size), and 0.04 eV at worst."], "search": "The learned potential PET-MAD relaxed 56 starts, and then 32 changes to the lowest. The starts brought the free molecule down onto the layer or into a hole in it, or took its poses from the clean face, so a lower form may lie behind a barrier. Some were set aside, as a spectator rose out of contact with the slab (1 start); two spectators came within bonding distance (1 start). Another learned potential relaxed the lowest again. DFT relaxed 5 of the proposed structures.", "reaction": "Co(acac)2(g) → Co(acac)2*", "its_energy_eV": {"covered": {"rev-vdW-DF2": -0.87, "r²SCAN+rVV10": -0.82, "optB88-vdW": -1.18, "signs": "differ, but only by RPBE's"}, "clean": {"rev-vdW-DF2": -1.98, "r²SCAN+rVV10": -2.17, "optB88-vdW": -1.99, "RPBE": 0.68}}, "rise_from_the_clean_face_eV": {"rev-vdW-DF2": 1.11, "r²SCAN+rVV10": 1.35, "optB88-vdW": 0.82, "signs": "differ, but only by RPBE's"}, "entrance": "PET-MAD pressed the molecule through the layer onto the slab and lifted it off in several ways, and DFT relaxed only the highest point of the lowest one or two, with the height of its centre held and springs that keep its bonds from stretching far, which can raise it. A point whose layer then moved by over 0.8 Å is passed over, so the easiest way in may be lower. It lay 3.8 Å from the slab, and at -0.37 eV against the free molecule in rev-vdW-DF2. So no clear barrier over the gas was seen, but the potential may hide one further in. The layer moved by up to 0.3 Å in that relaxation, so a point further in may lie higher.", "in_rev-vdW-DF2": {"bonded": "it lies clear of the slab", "bonded_on_the_clean_face": "Co to 1 Si; C to 1 Si (×2); O to 1 Co and 1 Si", "bonds_to_the_slab_Å": "none, and the nearest contact is 3.25 Å", "own_bonds_Å": {"C2–C6": 1.5, "Co1–O7": 1.84, "C6–O7": 1.29, "C6–C8": 1.4, "C8–C10": 1.4, "C10–C11": 1.5, "Co1–O15": 1.84, "C10–O15": 1.29, "C16–C20": 1.5, "Co1–O21": 1.84, "C20–O21": 1.29, "C20–C22": 1.4, "C22–C24": 1.4, "C24–C25": 1.5, "Co1–O29": 1.84, "C24–O29": 1.29}, "bader_charge_e": -0.02, "bader_charges_e": {"Co1": 1.15, "C2": 0.02, "C6": 0.72, "O7": -1.08, "C8": -0.05, "C10": 0.72, "C11": 0.01, "O15": -1.08, "C16": 0.02, "C20": 0.72, "O21": -1.08, "C22": -0.06, "C24": 0.73, "C25": 0.02, "O29": -1.08}, "work_function_eV": {"the_layer_alone": 4.49, "with_it": 4.33}, "moment_of_the_cell_μB": 1.02, "wavenumbers_cm-1": "26 31 34 42 54 61 71 76 93 105 107 114 121 152 161 169 183 188 219 262 269 276 308 355 376 410 449 465 481 526 527 609 644 653 679 686 701 774 778 932 937 938 942 1001 1001 1003 1008 1010 1013 1015 1021 1168 1173 1277 1281 1335 1341 1345 1346 1348 1375 1403 1411 1415 1417 1421 1423 1428 1435 1497 1505 1513 1518 2916 2938 2938 2945 2995 2998 3002 3004 3040 3041 3045 3045 3108 3113", "to_the_nearest_spectators_Å": ["H9–I(l) 3.17", "H5–I(l) 3.32", "O15–I(l) 3.36"], "structure_Å": "Co1 0.00 0.00 4.89; C2 -2.89 2.97 4.91; H3 -3.90 3.04 4.49; H4 -2.95 3.18 5.99; H5 -2.24 3.73 4.46; C6 -2.30 1.60 4.71; O7 -1.02 1.52 4.91; C8 -3.11 0.52 4.37; H9 -4.16 0.69 4.17; C10 -2.63 -0.80 4.29; C11 -3.54 -1.92 3.89; H12 -3.43 -2.10 2.80; H13 -4.59 -1.67 4.07; H14 -3.26 -2.84 4.41; O15 -1.40 -1.13 4.54; C16 2.79 -3.01 5.50; H17 2.19 -3.54 6.26; H18 2.67 -3.55 4.55; H19 3.84 -3.02 5.79; C20 2.26 -1.61 5.34; O21 0.99 -1.53 5.09; C22 3.11 -0.50 5.40; H23 4.17 -0.67 5.59; C24 2.67 0.81 5.21; C25 3.64 1.96 5.16; H26 3.70 2.34 4.12; H27 3.27 2.79 5.78; H28 4.64 1.67 5.48; O29 1.44 1.14 5.02; I(l) -6.53 0.97 2.09; I(l) -3.58 5.60 2.06; I(l) -0.19 -2.99 2.02"}, "notes": ["Each method takes the free molecule at its own lowest spin, with 1 unpaired electron in rev-vdW-DF2, but 3 in r²SCAN+rVV10. On the surface they all began from rev-vdW-DF2's spin, so one that favours another may bind it too weakly, by up to several tenths of an eV.", "Co(acac)2* is bound differently on the clean face (Co to 1 Si; C to 1 Si (×2); O to 1 Co and 1 Si), so the two faces' values are of unlike states."], "run_times": ["a search for a fragment's layers with the learned potential PET-MAD (158 atoms): 3,680 s on 16 vCPUs (AMD EPYC).", "anneals by molecular dynamics, and relaxations with a learned potential, and not DFT (151 atoms): 76 s on one shared H100.", "relaxations with a learned potential, and not DFT, 2 runs (151 to 180 atoms): 1 to 3 s each on one shared H100.", "rev-vdW-DF2 relaxation of a slab in our DFT code, 9 runs (151 to 180 atoms): 93 to 1,712 s each on 16 vCPUs (AMD EPYC, Intel Xeon).", "rev-vdW-DF2 single point on a slab in our DFT code, with a search for lower electronic states, 5 runs (151 atoms): 72 to 857 s each on 16 vCPUs (AMD EPYC, Intel Xeon).", "a search for a fragment's poses with the learned potential PET-MAD (173 atoms): 4,195 s on 16 vCPUs (AMD EPYC).", "a search for a fragment's poses among spectators with the learned potential PET-MAD (180 atoms): 2,124 s on 16 vCPUs (AMD EPYC).", "r²SCAN+rVV10 single point on a slab in our DFT code, with a search for lower electronic states, 2 runs (151 atoms): 283 to 413 s each on 16 vCPUs (AMD EPYC).", "optB88-vdW single point on a slab in our DFT code, with a search for lower electronic states, 2 runs (151 atoms): 145 to 165 s each on 16 vCPUs (AMD EPYC, Intel Xeon).", "RPBE single point on a slab in our DFT code, with a search for lower electronic states, 2 runs (151 atoms): 161 to 190 s each on 16 vCPUs (Intel Xeon).", "rev-vdW-DF2 single point on a slab in our DFT code, with a search for lower electronic states, 3 runs (180 atoms): 467 to 636 s each on 32 vCPUs (AMD EPYC).", "rev-vdW-DF2 force constants of an adsorbate by finite differences in our DFT code, 5 runs (180 atoms): 1,831 to 3,220 s each on 16 vCPUs (AMD EPYC, Intel Xeon).", "r²SCAN+rVV10 single point on a slab in our DFT code, with a search for lower electronic states, 2 runs (180 atoms): 1,228 to 3,319 s each on 32 vCPUs (AMD EPYC).", "optB88-vdW single point on a slab in our DFT code, with a search for lower electronic states, 2 runs (180 atoms): 505 to 597 s each on 32 vCPUs (AMD EPYC, Intel Xeon).", "RPBE single point on a slab in our DFT code, with a search for lower electronic states, 2 runs (180 atoms): 343 to 566 s each on 32 vCPUs (AMD EPYC, Intel Xeon).", "rev-vdW-DF2 relaxation with a molecule's height held in our DFT code, with the learned potential PET-MAD choosing the steps, 2 runs (180 atoms): 1,456 to 1,508 s each on 16 vCPUs (AMD EPYC, Intel Xeon)."]}